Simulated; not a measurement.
{"formula": "ZnIn2Se4", "space_group": "I-42m", "property": "large polarons", "method": {"name": "r²SCAN+rVV10, by Fröhlich's model and Feynman's solution of it, from the band masses, the Born charges and the vibrations at Γ, with the response to a field in r²SCAN", "program": "dft", "known_error": "In our tests on six simple semiconductors and halides, the electrons' coupling lay within 20% of the value that follows from measurements in five (listed by Devreese, arXiv:cond-mat/0004497) and was half of it in CuCl (whose measured phonon we took from memory), and holes, edges of d or f bands and compounds of Pb, Bi or Po weren't tested."}, "notes": ["Spin–orbit coupling is left out. Where an edge is made of the levels of In or Se, other than s levels, it can change that carrier's mass severalfold, and the other values change with the mass.", "Masses are in electron masses, at the polar phonons' energy from each band edge, and α is the Fröhlich coupling. The model leaves out short-range forces, which can trap a carrier whatever its α.", "The remaining notes are on the crystal's structure and ground state.", "The gap in r²SCAN+rVV10 is typically 20 to 30% too narrow, by our tests."], "caution": "Some of these results are doubtful; see the notes after them.", "values": {"electron_frohlich_coupling": 0.448, "electron_polaron_binding_meV": 11, "electron_polaron_mass_m_e": 0.15, "hole_frohlich_coupling": 0.912, "hole_polaron_binding_meV": 22, "hole_polaron_mass_m_e": 0.73, "mean_longitudinal_polar_phonon_meV": 24}, "structure": {"cell": {"a": 5.763, "c": 11.343}, "sites": [["Zn", "2a", 0, 0, 0], ["In", "4d", 0, 0.5, 0.25], ["Se", "8i", 0.238, 0.238, 0.3918]], "relaxed_in": "r²SCAN+rVV10", "starting_structure": "a calculated one from the Alexandria database"}, "ground_state": {"method": "r²SCAN+rVV10", "program": "dft", "energy_above_hull_meV_per_atom": 0, "magnetic_order": "none"}, "notes_on_the_results": {"notes": ["ε∞ is 6.86 and ε₀ is 10.4, and 1/ε∞ − 1/ε₀, as a mean over directions, is 0.0492. The longitudinal polar modes that screen most lie between 8 and 30 meV. One mean stands for them only roughly.", "Electrons, at Γ: the conductivity mass is 0.14, and α uses ⟨√m⟩² = 0.14. Summed over the polar modes, α is 0.45, and with a mean phonon of 24 meV the length √(ħ/2mω) is 33.4 Å. The polaron is bound by 10.9 meV, and its mass is 0.15.", "Holes, at Γ: the conductivity mass is 0.61, and α uses ⟨√m⟩² = 0.58, over 2 bands. Summed over the polar modes, α is 0.91, and with a mean phonon of 24 meV the length √(ħ/2mω) is 16.5 Å. The polaron is bound by 22.2 meV, and its mass is 0.73. By direction and band, the masses run from about 0.12 to 3.7 or more, so one mass stands for them only roughly.", "With so narrow a calculated gap, ε∞ and a light band's mass can be far off, and the polarons' values with them."]}, "run_times": {"this_property": ["r²SCAN+rVV10 finite-difference Γ-point phonons with their ground state (7 atoms, 147 k-points): 71 s on 16 vCPUs (Intel Xeon).", "r²SCAN DFPT permittivity and Born charges with their ground state (7 atoms, 147 k-points, further k-points of its own for the field's response): 48 s on 16 vCPUs (Intel Xeon).", "r²SCAN+rVV10 single point with band energies, 2 runs (7 atoms, 75 k-points): 12 s (bands at 10 k-points) and 21 s (bands at 49 k-points) on 4 vCPUs (Intel Xeon).", "Together these used 34 vCPU-minutes."]}}